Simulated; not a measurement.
{"formula": "KPb(CO3)2", "space_group": "C2/c", "property": "electric field gradients and quadrupole couplings", "method": {"name": "r²SCAN", "program": "dft", "known_error": "In our tests on 74 crystals, 83 quadrupole couplings of various elements lay typically 10% from the measured ones, and within 25% four times in five, though small ones can be far off."}, "notes": ["The gradients are for atoms at rest. Vzz is the tensor's principal value of largest size. A coupling is the size of eQVzz/h, for the isotope's tabulated quadrupole moment Q (Stone, IAEA, INDC(NDS)-0833, 2021). A site's number counts its element's sites in the structure's order.", "Spin–orbit coupling is left out, which can move the gradients at and beside Pb. In our tests it moved some heavy elements' by next to nothing, and Bi's in Bi₂Se₃ by over half.", "We haven't compared a gradient at Pb with measurement, so the known error doesn't cover it."], "caution": "Some of these results are doubtful; see the notes after them.", "values": {"sites": {"K": {"Vzz_1e21_V_per_m2": 1.31, "asymmetry": 0.72, "Vzz_axis": "at 49° to its shortest bond (to O)", "isotope": "39K", "quadrupole_coupling_size_MHz": 1.91, "highest_NQR_line_MHz": 1.04}, "Pb": {"Vzz_1e21_V_per_m2": 11.1, "asymmetry": 0.35}, "C": {"Vzz_1e21_V_per_m2": 2.87, "asymmetry": 0.21}, "O1": {"Vzz_1e21_V_per_m2": -13.1, "asymmetry": 0.83, "isotope": "17O", "quadrupole_coupling_size_MHz": 8.1, "highest_NQR_line_MHz": 2.2}, "O2": {"Vzz_1e21_V_per_m2": 11.8, "asymmetry": 0.28, "isotope": "17O", "quadrupole_coupling_size_MHz": 7.27, "highest_NQR_line_MHz": 2.15}, "O3": {"Vzz_1e21_V_per_m2": 11.1, "asymmetry": 0.16, "isotope": "17O", "quadrupole_coupling_size_MHz": 6.87, "highest_NQR_line_MHz": 2.05}}}, "structure": {"cell": {"a": 9.201, "b": 9.78, "c": 6.843, "beta": 111.04}, "sites": [["K", "4e", 0, 0.0965, 0.25], ["Pb", "4e", 0, 0.6452, 0.25], ["C", "8f", 0.2359, 0.3864, 0.2515], ["O", "8f", 0.1212, 0.323, 0.1233], ["O", "8f", 0.1265, 0.166, 0.667], ["O", "8f", 0.227, 0.4912, 0.8179]], "relaxed_in": "r²SCAN", "starting_structure": "a calculated one from the Alexandria database"}, "ground_state": {"method": "r²SCAN", "program": "dft", "energy_above_hull_meV_per_atom": 48, "magnetic_order": "none"}, "notes_on_the_results": {"notes": ["At Pb, C, O1, O2 and O3, a coarser mesh of k-points may change the gradient by up to a quarter, or by 0.04 × 10²¹ V/m² where it is small.", "Where the asymmetry is near 1, Vzz's sign and axis say little."]}, "run_times": {"this_property": ["r²SCAN single point with electric field gradients, 2 runs (20 atoms): 9 s (324 k-points) and 29 s (700 k-points) on 16 vCPUs."]}}